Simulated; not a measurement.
{"formula": "BaCrO4", "space_group": "Cmcm", "property": "electric field gradients and quadrupole couplings", "method": {"name": "r²SCAN", "program": "dft", "known_error": "In our tests on 74 crystals, 83 quadrupole couplings of various elements lay typically 10% from the measured ones, and within 25% four times in five, though small ones can be far off."}, "notes": ["The gradients are for atoms at rest. Vzz is the tensor's principal value of largest size. A coupling is the size of eQVzz/h, for the isotope's tabulated quadrupole moment Q (Stone, IAEA, INDC(NDS)-0833, 2021). A site's number counts its element's sites in the structure's order.", "The remaining notes are on the crystal's structure and ground state.", "In a chromate or an alkali metal's vanadate, the gap in r²SCAN can be too wide, as four were by 15 to 23% in our tests."], "caution": "The crystal's structure or ground state is in some doubt; see the notes after the results.", "values": {"sites": {"Ba": {"Vzz_1e21_V_per_m2": 3.14, "asymmetry": 0.63, "isotope": "137Ba", "quadrupole_coupling_size_MHz": 17.9, "highest_NQR_line_MHz": 9.54}, "Cr": {"Vzz_1e21_V_per_m2": -1.27, "asymmetry": 0.02, "isotope": "53Cr", "quadrupole_coupling_size_MHz": 4.6, "highest_NQR_line_MHz": 2.3}, "O1": {"Vzz_1e21_V_per_m2": 3.3, "asymmetry": 0.19, "Vzz_axis": "towards a neighbouring Cr", "isotope": "17O", "quadrupole_coupling_size_MHz": 2.04, "highest_NQR_line_MHz": 0.609}, "O2": {"Vzz_1e21_V_per_m2": 3.11, "asymmetry": 0.24, "Vzz_axis": "towards a neighbouring Cr", "isotope": "17O", "quadrupole_coupling_size_MHz": 1.93, "highest_NQR_line_MHz": 0.571}}}, "measured": ["Measured on BaCrO4 (Pnma): field gradient asymmetry 0.16 (for Cr, at room temperature, by nuclear magnetic resonance, on a powder).", "Measured on BaCrO4 (Pnma): quadrupole coupling 4.9 MHz (for Cr, for ⁵³Cr, at room temperature, by nuclear magnetic resonance, on a powder)."], "structure": {"cell": {"a": 7.793, "b": 6.918, "c": 7.981}, "sites": [["Ba", "4c", 0, 0.1512, 0.25], ["Cr", "4c", 0, 0.6529, 0.25], ["O", "8f", 0, 0.2047, 0.5855], ["O", "8g", 0.1688, 0.5114, 0.25]], "relaxed_in": "r²SCAN", "starting_structure": "a calculated one from the Alexandria database"}, "ground_state": {"method": "r²SCAN", "program": "dft", "energy_above_hull_meV_per_atom": 36, "magnetic_order": "none"}, "notes_on_the_results": {"notes": ["By Löwdin's projections, O1's p orbital along the axis of Vzz holds 1.50 electrons, and the two across it 1.62 each on average; O2's p orbital along the axis of Vzz holds 1.50 electrons, and the two across it 1.61 each on average. These counts move charge from anions to cations, so they compare only between sites with like neighbours, and to about 0.03 electron. In our tests an imbalance of under 0.2 electron followed the gradient poorly.", "The remaining notes are on the crystal's structure and ground state.", "The crystal lies 36 meV per atom above another structure of this formula, one from the Materials Project in space group Pnma."]}, "run_times": {"this_property": ["r²SCAN single point with electric field gradients (12 atoms, 192 k-points): 14 s on 4 vCPUs (AMD EPYC).", "r²SCAN single point (12 atoms, 192 k-points): 15 s on 4 vCPUs (AMD EPYC).", "Together these used 1.9 vCPU-minutes."]}}